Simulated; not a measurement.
{"title": "Ligand's decomposition on a metal, on bare Ir(111): first NH₂ is adsorbed alone; and in this step it breaks at its N–H bond", "sort": "ligand's decomposition on a metal", "process": "Steps of this sort occur in chemical vapour and atomic layer deposition. These molecules and this surface are one of many combinations that were calculated for comparison, and need not be a working process.", "equation": "NH₂* → NH* + H*", "notation": "A star marks what is bound to the surface.", "surface": "bare Ir(111), carrying the product of NH₃ → NH₂* + H", "molecules": ["NH₃, ammonia"], "series": [{"series": "on several surfaces: first NH₂ is adsorbed alone; and in this step it breaks at its N–H bond", "what_changes": "the surface", "here": "bare Ir(111)"}], "method": {"slab": "The slab was cut from the bulk crystal, with 4 atomic layers. The lowest 2 are held at the bulk's places. The cell has r²SCAN+rVV10's own lattice constants. For this record DFT relaxed all but the 32 held atoms of the slab's 67 (Ir₆₄NH₂), in a periodic cell of 10.84 by 10.84 Å at 120° (1.02 nm²) that is 22.5 Å high.", "dft": "Plane-wave PAW DFT in our DFT code, with a cutoff of 570 eV (around which the plane waves fade out), a 3×3 mesh of k-points shifted from Γ by 0.5 and 0.5 of a step, Gaussian smearing of 0.2 eV and a dipole correction. Structures were converged on r²SCAN+rVV10's own forces, to 0.03 eV/Å unless a doubt says otherwise, by our optimiser, in which a learned potential only chooses the next point. Each energy is then a single point with a search for lower electronic states, magnetic ones included. The values in rev-vdW-DF2 and RPBE are such single points on r²SCAN+rVV10's structures, and not those methods' own minima or saddles. RPBE has no dispersion term, so can put a state that dispersion binds, as it does a large adsorbed molecule, far too high.", "search": "Paths were searched with the potential PET-MAD (PET-MAD-S 1.6, learned from r²SCAN without spin), with D3(BJ) added. From 6 choices of reacting atoms it relaxed 194 poses with the bonds half made, tried to climb from 6 of them to saddles, and drove the bonds from 20 other starts, and found 26 paths, repeats included. The choices were of these sorts: with the ligand's H brought to an Ir atom bonded to nine Ir and one N; with the ligand's H brought to an Ir atom bonded to nine Ir. A second learned potential made 131 further searches for saddles. 8 of the lowest paths were then tried in DFT. The record gives one that runs downhill from the gas if there is one, and otherwise the lowest, preferring those without side reactions. Each saddle has a negative curvature in DFT, and was followed down on both sides. A lower path, or another reaction altogether, may exist. For the product, DFT also began from a like step's form, with this step's elements put in and relaxed on a learned potential.", "zero_point_terms": "They are harmonic, from the vibrations of 6 atoms at and around the reacting bonds, with all the others held. Each is for r²SCAN+rVV10's own states, and needn't suit a method whose value is between others.", "warnings": "The optimiser's points go through the program's interface for dynamics, which can warn of a trajectory's energy whenever the search jumps to an unrelated structure. A real change of electronic state at a given structure shows against its single point, and is then listed as a doubt."}, "known_errors": ["This sort of step hasn't been checked against measurements. Where 17 of our saddles' energies from the gas were set against experiments, mostly for small molecules on silicon and metals, r²SCAN+rVV10 was off by 0.38 eV on average (70% of their mean size), and too low in 16. On the same structures the error was 0.30 eV (55%) in rev-vdW-DF2, 0.28 eV (51%) in RPBE.", "In 97 random steps of this kind, searched with one potential, a second search with twice the tries found a path more than 0.1 eV lower, or one with no barrier, in 16, where barriers averaged 0.9 eV. Three slower ones hadn't ended, and neither search can find a mechanism that wasn't among its routes.", "On our structures, mostly of non-metals, VASP's single points repeated 133 of r²SCAN+rVV10's barriers to 0.008 eV on average (1% of their mean size), and 159 reaction energies to 0.012 eV (1%). A finer k-mesh moved such values by under 0.01 eV on average (under 1%), and by 0.17 eV at most.", "Energies are electronic ones, extrapolated to no smearing, with no zero-point, thermal or entropy terms and no spin–orbit coupling. They hold for this slab and coverage, and the slab's size wasn't varied for this case."], "reacting_bonds": {"site_and_mechanism": "with the ligand's H brought to an Ir atom bonded to nine Ir", "bonds_to_break": ["N65–H66"], "pairs_that_the_search_drew_together": ["H66–Ir63"], "bonds_free_to_break_or_stay": ["N65–Ir52", "N65–Ir64"]}, "outcome": "One saddle was found on the path.", "values": [{"quantity": "barrier", "definition": "The energy of the saddle less that of the surface before the step.", "eV": {"r²SCAN+rVV10": 1.09, "rev-vdW-DF2": 1.1, "RPBE": 1.19}, "agreement": "The slab's 2 methods with dispersion span 0.01 eV, or 1% of r²SCAN+rVV10's value.", "zero_point_term_to_add_eV": {"r²SCAN+rVV10": -0.19}}, {"quantity": "reverse barrier", "definition": "The energy of the saddle less that of the path's end.", "eV": {"r²SCAN+rVV10": 1.17, "rev-vdW-DF2": 1.12, "RPBE": 1.14}, "agreement": "The slab's 2 methods with dispersion span 0.05 eV, or 4% of r²SCAN+rVV10's value.", "zero_point_term_to_add_eV": {"r²SCAN+rVV10": -0.05}}, {"quantity": "reaction energy", "definition": "The energy of the path's end less that of the surface before the step. It's negative where the step releases energy. The product is the minimum in which this path ends, and may not be the lowest.", "eV": {"r²SCAN+rVV10": -0.08, "rev-vdW-DF2": -0.02, "RPBE": 0.05}, "agreement": "The slab's 2 methods with dispersion agree on the sign, and span 0.06 eV. RPBE, without dispersion, has the opposite sign to r²SCAN+rVV10.", "zero_point_term_to_add_eV": {"r²SCAN+rVV10": -0.14}}, {"quantity": "reaction energy to the lowest product found", "definition": "The same equation's energy, to the lowest product found, which DFT relaxed from a form that this or a like step had reached. This case's series take this value. In it N65 is bonded to H67, Ir64, Ir52 and Ir63; H66 is bonded to Ir51.", "eV": {"r²SCAN+rVV10": -0.19, "rev-vdW-DF2": -0.14, "RPBE": -0.07}, "agreement": "The slab's 2 methods with dispersion agree on the sign, and span 0.05 eV, or 26% of r²SCAN+rVV10's value. RPBE, without dispersion, has the same sign as r²SCAN+rVV10."}], "rate_constants": {"about": "log₁₀ of rates in s⁻¹ over one saddle at one site, by harmonic transition-state theory. Each takes its method's energies, and r²SCAN+rVV10's quantum vibrations of the atoms that the zero-point terms cover, with those under 50 cm⁻¹ raised to that. The spread is that of the methods with dispersion. It isn't the whole error, since tunnelling, other paths, anharmonic motion and the other atoms' entropy are left out. None is given where a barrier is too low for the theory, or from a molecule that the method binds by under 3kT. They haven't been checked against measurements, and aren't rates of growth or etching.", "tables": [{"of": "From the surface before the step over the saddle.", "rates": [{"celsius": 100, "log10_per_second": {"r²SCAN+rVV10": 0.7, "rev-vdW-DF2": 0.6, "RPBE": -0.7}, "spread_in_decades": 0.1}, {"celsius": 200, "log10_per_second": {"r²SCAN+rVV10": 3.4, "rev-vdW-DF2": 3.3, "RPBE": 2.3}, "spread_in_decades": 0.1}, {"celsius": 300, "log10_per_second": {"r²SCAN+rVV10": 5.1, "rev-vdW-DF2": 5.0, "RPBE": 4.2}, "spread_in_decades": 0.1}, {"celsius": 400, "log10_per_second": {"r²SCAN+rVV10": 6.4, "rev-vdW-DF2": 6.3, "RPBE": 5.6}, "spread_in_decades": 0.1}]}, {"of": "Backwards from the path's end over the saddle.", "rates": [{"celsius": 100, "log10_per_second": {"r²SCAN+rVV10": -2.4, "rev-vdW-DF2": -1.7, "RPBE": -2.0}, "spread_in_decades": 0.7}, {"celsius": 200, "log10_per_second": {"r²SCAN+rVV10": 0.9, "rev-vdW-DF2": 1.4, "RPBE": 1.2}, "spread_in_decades": 0.5}, {"celsius": 300, "log10_per_second": {"r²SCAN+rVV10": 3.0, "rev-vdW-DF2": 3.5, "RPBE": 3.3}, "spread_in_decades": 0.5}, {"celsius": 400, "log10_per_second": {"r²SCAN+rVV10": 4.5, "rev-vdW-DF2": 4.9, "RPBE": 4.7}, "spread_in_decades": 0.4}]}]}, "states": {"about": "All of these are r²SCAN+rVV10's, unless a key names another method. An atom's number is its place in the cell, and a bonded neighbour is any atom within about 1.3 times the sum of the covalent radii, which at a saddle can be a mere contact. Energies count from the surface before the step, with any arriving gas far away. An imaginary wavenumber is from DFT's curvature along a direction that the optimiser's model gave, so its size is a lower limit. Stiff vibrations are the harmonic ones above 1300 cm⁻¹, of the atoms around the reacting bonds alone. A d band's centre is taken from 10 eV below the Fermi level to 5 eV above. The dipole is the whole cell's, and is positive where its positive end is on top.", "in_order": [{"state": "the surface before the step", "is": "a minimum", "energy_eV": 0.0, "lengths_Å": {"N65–H66": 1.01, "H66–Ir63": 2.78, "N65–Ir52": 2.09, "N65–Ir64": 2.09}, "stiff_vibrations_per_cm": [1546, 3438, 3537], "bonded_neighbours_Å": {"Ir52": "N65 2.09, 9 Ir at 2.68 to 2.78", "Ir63": "9 Ir at 2.62 to 2.78", "Ir64": "N65 2.09, 9 Ir at 2.68 to 2.78", "N65": "H66 1.01, H67 1.01, Ir52 2.09, Ir64 2.09", "H66": "N65 1.01"}, "bader_charges_e": {"Ir52": 0.14, "Ir63": -0.09, "Ir64": 0.14, "N65": -1.04, "H66": 0.41}, "work_function_eV": 5.03, "d_band_centres_from_the_fermi_level_eV": {"Ir52": -2.51, "Ir63": -2.45, "Ir64": -2.52}, "dipole_e_Å": 0.35}, {"state": "the path's start", "is": "a minimum", "energy_eV": 0.0, "lengths_Å": {"N65–H66": 1.02, "H66–Ir63": 2.78, "N65–Ir52": 2.09, "N65–Ir64": 2.09}}, {"state": "the saddle", "is": "a saddle", "energy_eV": 1.09, "lengths_Å": {"N65–H66": 1.36, "H66–Ir63": 1.7, "N65–Ir52": 2.04, "N65–Ir64": 2.04}, "imaginary_wavenumber_per_cm": 1151, "stiff_vibrations_per_cm": [1923, 3462], "bonded_neighbours_Å": {"Ir52": "N65 2.04, 9 Ir at 2.66 to 2.82", "Ir63": "H66 1.70, N65 2.18, 9 Ir at 2.65 to 2.82", "Ir64": "N65 2.04, 9 Ir at 2.66 to 2.82", "N65": "H67 1.02, Ir64 2.04, Ir52 2.04, Ir63 2.18", "H66": "Ir63 1.70"}, "bader_charges_e": {"Ir52": 0.14, "Ir63": 0.04, "Ir64": 0.14, "N65": -0.98, "H66": 0.15}, "work_function_eV": 5.04, "dipole_e_Å": 0.34}, {"state": "the path's end", "is": "a minimum", "energy_eV": -0.08, "lengths_Å": {"N65–H66": 2.46, "H66–Ir63": 1.58, "N65–Ir52": 1.99, "N65–Ir64": 1.99}, "stiff_vibrations_per_cm": [2173, 3507], "bonded_neighbours_Å": {"Ir52": "N65 1.99, 9 Ir at 2.66 to 2.83", "Ir63": "H66 1.58, N65 2.02, 9 Ir at 2.68 to 2.90", "Ir64": "N65 1.99, 9 Ir at 2.66 to 2.82", "N65": "H67 1.01, Ir52 1.99, Ir64 1.99, Ir63 2.02", "H66": "Ir63 1.58"}, "bader_charges_e": {"Ir52": 0.16, "Ir63": 0.2, "Ir64": 0.16, "N65": -0.98, "H66": -0.04}, "work_function_eV": 5.14, "dipole_e_Å": 0.28, "other_bonds_since_the_reactants": "Ir63–N65 formed"}]}, "structures": {"about": "Positions in Å of the reacting groups and the atoms that hold them, with the vacuum along +z. The slab is periodic in its plane, so two bonded atoms may be printed a cell apart. The minima and saddles are r²SCAN+rVV10's.", "the path's start": "Ir52 1.34 3.93 12.67; Ir63 0.00 1.49 12.53; Ir64 -1.34 3.93 12.67; N65 0.00 3.88 14.27; H66 0.00 3.04 14.85; H67 0.00 4.70 14.86", "the saddle": "Ir52 1.40 3.93 12.65; Ir63 0.00 1.48 12.66; Ir64 -1.39 3.93 12.65; N65 0.00 3.23 13.96; H66 -0.01 1.92 14.29; H67 0.00 3.50 14.94", "the path's end": "Ir52 1.39 3.93 12.66; Ir63 0.00 1.48 12.82; Ir64 -1.39 3.93 12.65; N65 0.00 3.19 13.88; H66 -0.01 0.76 14.23; H67 0.00 3.24 14.89"}, "run_times": ["search for the lowest product with the learned potential PET-MAD and D3(BJ), 2 runs (67 to 68 atoms): 167 to 217 s each on 16 vCPUs (AMD EPYC, Intel Xeon).", "first guesses at the step's saddles with the learned potential PET-MAD and D3(BJ), 2 runs (67 to 68 atoms): 104 to 284 s each on 16 vCPUs (AMD EPYC, Intel Xeon).", "relaxations with a learned potential, and not DFT, 2 runs (67 atoms): 10 to 28 s each on one shared H100.", "checks of the proposed structures with the learned potential PET-MAD and D3(BJ), 3 runs (67 to 68 atoms): 19 to 39 s each on 8 vCPUs (AMD EPYC, Intel Xeon).", "r²SCAN+rVV10 relaxation in our DFT code, with the learned potential PET-MAD choosing the steps, 9 runs (64 to 67 atoms): 96 to 363 s each on 16 vCPUs (AMD EPYC, AMD EPYC 9755, Intel Xeon).", "r²SCAN+rVV10 single point in our DFT code, with a search for lower electronic states, 12 runs (64 to 67 atoms): 431 to 2,263 s each on 16 vCPUs (AMD EPYC, AMD EPYC 9755, Intel Xeon).", "r²SCAN+rVV10 relaxation of a molecule in our DFT code, with the learned potential PET-MAD choosing the steps (4 atoms): 14 s on 8 vCPUs (AMD EPYC).", "r²SCAN+rVV10 single point of a molecule in our DFT code, with a search for lower electronic states (4 atoms): 12 s on 8 vCPUs (AMD EPYC).", "search for the step's paths with the learned potential PET-MAD and D3(BJ) (67 atoms): 1,494 s on 16 vCPUs (Intel Xeon).", "searches for saddles and their ends with a learned potential, and not DFT, 3 runs (67 atoms): 5 to 74 s each on one shared H100.", "turning groups about their bonds, with no energies: 3 s on 4 vCPUs (AMD EPYC).", "r²SCAN+rVV10 search for saddles and their ends in our DFT code, with the learned potential PET-MAD choosing the steps (67 atoms): 7,273 s on 16 vCPUs (Intel Xeon).", "rev-vdW-DF2 single point in our DFT code, with a search for lower electronic states, 2 runs (67 atoms): 292 to 549 s each on 16 vCPUs (AMD EPYC, AMD EPYC 9755).", "RPBE single point in our DFT code, with a search for lower electronic states, 2 runs (67 atoms): 618 to 656 s each on 16 vCPUs (AMD EPYC 9755).", "rev-vdW-DF2 single points on 2 structures in our DFT code, with a search for lower electronic states (67 atoms): 1,397 s on 16 vCPUs (AMD EPYC).", "RPBE single points on 2 structures in our DFT code, with a search for lower electronic states (67 atoms): 817 s on 16 vCPUs (Intel Xeon).", "r²SCAN+rVV10 force constants by finite differences in our DFT code, 3 runs (67 atoms): 1,164 to 2,219 s each on 16 vCPUs (AMD EPYC, AMD EPYC 9755)."]}